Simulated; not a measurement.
{"material": "Sm on β-Ga₂O₃(100)", "family": "contacts to zinc oxide and gallium oxide", "design": {"semiconductor": "beta-Ga2O3", "face": "(100)", "contact": "Sm"}, "name": "Sm on β-Ga₂O₃(100)", "semiconductor": "beta-Ga2O3", "semiconductor_face": "(100)", "contact": "Sm", "contact_structure": "double hcp", "contact_space_group": "P6_3/mmc", "spin": "none, so any magnetic order is left out", "terminating_element": null, "segregated_element": null, "method": "Periodic cells of alternating semiconductor and contact, each with two interfaces and its own orientation of the contact, which takes the strain. The learned potential PET-MAD chose each cell's endings and arrangement. Our DFT code then relaxed all but the semiconductor's middle in r²SCAN (PAW, 480 eV). A barrier joins r²SCAN's Fermi level to the bulk's HSE06 band edges through the electrostatic potential in that middle. It and the interface energy are means of the cell's two interfaces. The interface energy is against the bulk semiconductor and the strained contact, whose strain energy is the learned potential's, at the chemical potentials given, which are in the middle of any range that is left free, and against the pure element for any added atoms. That with no reservoir has each cell at the potentials that favour it least, of those that the two crystals allow. A relaxation has settled once its forces are under 0.12 eV/Å and the next step promises under 0.03 eV, or once they are under 0.35 eV/Å and two steps have gained under 0.03 eV.", "check_against_measurements": {"summary": "This method failed its comparison with measurements on such contacts. Against published electron barriers of 28 contacts on ZnO and β-Ga₂O₃, it was 0.57 eV off (root mean square), and 0.28 eV too low on average. The difference between two contacts was 0.75 eV off, which is worse than the 0.25 eV of predicting none, as it makes barriers vary with the metal far more than measured ones do. Compounds and interface energies are unchecked. That comparison came before the search was made to favour stoichiometric faces, and a rerun of most of its cases was still worse than predicting none. The calculated gaps of ZnO and β-Ga₂O₃ are only 2.50 and 4.19 eV, against a measured 3.35 (as quoted in Allen's thesis, University of Canterbury, 2008) and 4.88 (as quoted by Mock et al., Physical Review B 96, 245205, 2017), so hole barriers are probably too low. So these values are this method's, and aren't known to be a real contact's.", "properties": {}}, "known_limit": "Where our DFT code holds a lanthanide's 4f shell in the core, it uses pslibrary's PAW files with an added f projector. That projector was set by agreement with VASP, so a repeat in VASP isn't wholly independent.", "notes": ["the 4f electrons of Sm are held in the core, as for a trivalent atom", "every interface is clean and at 0 K; the search lets the outer 3 to 4 Å of each crystal mix, which for a reactive metal can take up most or all of the contact, as that may be only 11 Å thick", "the search is short and can miss the lowest arrangement, and the barriers have no image lowering or band bending", "the k-mesh is shifted to leave out the zone's centre, so states at a band's very edge aren't sampled; a negative barrier means that the Fermi level lies in the band, and its size is rough", "the learned potential was given Y in place of Sm", "in choosing the cells, any more or less O than a stoichiometric face has was priced at whichever end of the semiconductor's range of chemical potentials favours it least"], "caution": "Some of these results are doubtful; see the notes after them.", "electron_barrier_eV": 0.36, "hole_barrier_eV": 3.83, "hse06_band_gap_eV": 4.19, "interface_energy_J_per_m2": -9.26, "interface_energy_with_no_reservoir_J_per_m2": -6.5, "values_are": "means over the cells", "cells_without_a_result": 0, "barrier_standard_error_eV": 0.27, "barrier_standard_error_is": "from the 0.27 eV by which such a contact's cells usually scatter", "chemical_potentials_against_the_elements_eV": {"Ga": -2.61, "O": -1.74, "Sm": 0.0}, "cells": [{"contact_face": "(0001)", "contact_strains_percent": [6.0, -3.9], "area_angstrom2": 35.3, "formula": "Ga32O55Sm23", "electron_barrier_eV": 0.36, "hole_barrier_eV": 3.83, "interface_energy_J_per_m2": -9.26, "rough_electron_barriers_at_the_semiconductors_upper_and_lower_faces_from_the_field_in_its_middle_eV": [0.57, 0.15], "k_mesh": [6, 6, 1], "largest_force_eV_per_angstrom": 0.169, "relaxation_settled": false, "thickest_mixed_layer_angstrom": 6.1, "contact_atoms": 23, "contact_atoms_over_3.6_angstrom_from_the_semiconductors": 7, "structure_from_the_learned_potential": {"lattice_angstrom": [[-6.077, 0.0, 0.0], [-3.038, -5.808, 0.0], [-0.518, -2.71, 46.492]], "species": ["O", "O", "Sm", "Sm", "Sm", "O", "O", "O", "Sm", "Sm", "O", "Ga", "Sm", "Ga", "Ga", "O", "O", "O", "O", "Ga", "Ga", "Ga", "Ga", "O", "O", "O", "O", "O", "O", "O", "O", "Ga", "Ga", "Ga", "Ga", "O", "O", "O", "O", "Ga", "Ga", "Ga", "Ga", "O", "O", "O", "O", "O", "O", "O", "O", "Ga", "Ga", "Ga", "Ga", "O", "O", "O", "O", "Ga", "Ga", "Ga", "Ga", "O", "O", "O", "O", "O", "O", "O", "O", "Ga", "Ga", "Ga", "Ga", "O", "O", "O", "O", "Ga", "Ga", "Ga", "Ga", "O", "O", "O", "Sm", "Sm", "Ga", "O", "O", "O", "Sm", "Sm", "Sm", "O", "O", "O", "Sm", "Sm", "Sm", "Sm", "Sm", "Sm", "Sm", "Sm", "Sm", "Sm", "Sm", "Sm"], "cartesian_positions_angstrom": [[-2.504, -1.083, -16.618], [-5.692, -2.915, -16.352], [-3.517, -2.921, -16.102], [-6.417, -4.976, -15.871], [-0.41, -0.915, -15.79], [-4.738, -0.268, -14.422], [-4.722, -5.574, -14.271], [-2.808, -2.897, -14.085], [-3.02, -4.755, -12.954], [-3.057, -0.982, -12.933], [-7.316, -5.282, -11.736], [-3.361, -2.864, -10.728], [-6.334, -3.612, -10.676], [-1.354, -0.114, -10.401], [-4.492, -0.679, -10.072], [-6.04, -5.528, -9.255], [-9.031, -5.789, -9.148], [-3.06, -2.935, -8.804], [-6.132, -2.822, -8.739], [-4.578, -2.852, -7.755], [-1.581, -2.818, -7.716], [-6.071, -5.762, -7.1], [-3.034, -5.822, -7.128], [-4.521, -1.174, -7.083], [-1.55, -1.16, -7.025], [-4.556, -4.457, -6.893], [-7.604, -4.452, -6.888], [-3.036, -5.66, -5.096], [-6.081, -5.646, -5.075], [-3.038, -3.038, -4.931], [-6.076, -3.038, -4.931], [-7.596, -4.247, -4.864], [-4.557, -4.247, -4.864], [-6.076, -1.428, -4.054], [-3.038, -1.428, -4.054], [-4.557, -1.385, -3.02], [-1.519, -1.385, -3.02], [-7.596, -4.382, -2.931], [-4.557, -4.382, -2.931], [-6.076, -4.339, -1.897], [-3.038, -4.339, -1.897], [-4.557, -1.52, -1.087], [-1.519, -1.52, -1.087], [-3.038, -2.729, -1.02], [-6.076, -2.729, -1.02], [-3.038, -0.118, -0.913], [-6.076, -0.118, -0.913], [-4.557, -1.303, 0.913], [-1.519, -1.303, 0.913], [-7.596, -4.5, 1.02], [-4.557, -4.5, 1.02], [-6.076, -5.709, 1.087], [-3.038, -5.709, 1.087], [-4.557, -2.89, 1.897], [-1.519, -2.89, 1.897], [-3.038, -2.847, 2.931], [-6.076, -2.847, 2.931], [-3.038, -0.036, 3.02], [-6.076, -0.036, 3.02], [-4.557, -5.802, 4.054], [-7.596, -5.802, 4.054], [-3.038, -2.982, 4.864], [-6.076, -2.982, 4.864], [-7.596, -4.192, 4.931], [-4.557, -4.192, 4.931], [-1.51, -1.579, 5.064], [-4.554, -1.581, 5.068], [-6.065, -2.751, 6.917], [-3.054, -0.114, 6.907], [-3.021, -2.763, 6.936], [-6.088, -0.114, 6.988], [-1.549, -1.332, 7.011], [-4.581, -1.333, 7.016], [-5.928, -4.361, 7.835], [-2.887, -4.349, 7.91], [-1.732, -1.275, 8.95], [-4.428, -4.276, 8.98], [-4.719, -1.374, 8.973], [-7.405, -4.402, 8.982], [-3.226, -1.611, 9.957], [-6.274, -1.562, 9.981], [-6.894, -3.717, 10.746], [-4.373, -4.336, 10.927], [-2.822, -3.208, 10.977], [-0.573, -0.221, 11.327], [-3.488, -0.77, 11.598], [-1.914, -1.842, 12.707], [-5.069, -0.002, 12.82], [-5.686, -3.986, 13.172], [-5.886, -1.96, 13.508], [-2.364, -1.759, 14.855], [-8.294, -5.566, 14.997], [-6.328, -1.612, 15.723], [-3.116, -3.696, 15.921], [-6.333, -5.748, 15.972], [-7.073, -3.627, 16.697], [-4.257, -5.556, 16.766], [-4.342, -1.904, 16.764], [-4.182, -1.792, 18.952], [-7.196, -3.7, 18.912], [-4.184, -5.591, 18.957], [-1.898, -1.754, 21.804], [-4.956, -3.692, 21.828], [-7.989, -5.608, 21.812], [-4.039, -1.723, 24.688], [-7.08, -3.706, 24.728], [-4.062, -5.624, 24.758], [-6.259, -5.68, 27.718], [-6.18, -1.799, 27.522], [-3.135, -3.628, 27.634]]}, "structure_relaxed_in_r2scan": {"lattice_angstrom": [[-6.077, 0.0, 0.0], [-3.038, -5.808, 0.0], [-0.092, -2.741, 47.383]], "species": ["O", "O", "Sm", "Sm", "Sm", "O", "O", "O", "Sm", "Sm", "O", "Ga", "Sm", "Ga", "Ga", "O", "O", "O", "O", "Ga", "Ga", "Ga", "Ga", "O", "O", "O", "O", "O", "O", "O", "O", "Ga", "Ga", "Ga", "Ga", "O", "O", "O", "O", "Ga", "Ga", "Ga", "Ga", "O", "O", "O", "O", "O", "O", "O", "O", "Ga", "Ga", "Ga", "Ga", "O", "O", "O", "O", "Ga", "Ga", "Ga", "Ga", "O", "O", "O", "O", "O", "O", "O", "O", "Ga", "Ga", "Ga", "Ga", "O", "O", "O", "O", "Ga", "Ga", "Ga", "Ga", "O", "O", "O", "Sm", "Sm", "Ga", "O", "O", "O", "Sm", "Sm", "Sm", "O", "O", "O", "Sm", "Sm", "Sm", "Sm", "Sm", "Sm", "Sm", "Sm", "Sm", "Sm", "Sm", "Sm"], "cartesian_positions_angstrom": [[-2.493, -1.208, -16.844], [-5.837, -3.077, -16.551], [-3.583, -3.062, -16.286], [-6.55, -5.13, -16.021], [-0.53, -1.171, -15.625], [-4.843, -0.26, -14.431], [-4.857, -5.51, -14.343], [-2.59, -2.863, -14.304], [-3.125, -4.679, -12.988], [-3.17, -1.005, -12.96], [-7.399, -5.196, -11.65], [-3.516, -2.804, -10.721], [-6.518, -3.304, -10.793], [-1.43, 0.077, -10.295], [-4.494, -0.572, -10.044], [-6.056, -5.544, -9.115], [-9.058, -5.769, -9.082], [-3.034, -2.941, -8.798], [-6.132, -2.824, -8.707], [-4.562, -2.85, -7.767], [-1.573, -2.817, -7.691], [-6.074, -5.773, -7.122], [-3.032, -5.827, -7.108], [-4.528, -1.197, -7.014], [-1.544, -1.173, -6.95], [-4.554, -4.448, -6.864], [-7.606, -4.446, -6.845], [-3.039, -5.65, -5.047], [-6.08, -5.64, -5.046], [-3.038, -3.038, -4.931], [-6.076, -3.038, -4.931], [-7.596, -4.247, -4.864], [-4.557, -4.247, -4.864], [-6.076, -1.428, -4.054], [-3.038, -1.428, -4.054], [-4.557, -1.385, -3.02], [-1.519, -1.385, -3.02], [-7.596, -4.382, -2.931], [-4.557, -4.382, -2.931], [-6.076, -4.339, -1.897], [-3.038, -4.339, -1.897], [-4.557, -1.52, -1.087], [-1.519, -1.52, -1.087], [-3.038, -2.729, -1.02], [-6.076, -2.729, -1.02], [-3.038, -0.118, -0.913], [-6.076, -0.118, -0.913], [-4.557, -1.303, 0.913], [-1.519, -1.303, 0.913], [-7.596, -4.5, 1.02], [-4.557, -4.5, 1.02], [-6.076, -5.709, 1.087], [-3.038, -5.709, 1.087], [-4.557, -2.89, 1.897], [-1.519, -2.89, 1.897], [-3.038, -2.847, 2.931], [-6.076, -2.847, 2.931], [-3.038, -0.036, 3.02], [-6.076, -0.036, 3.02], [-4.557, -5.802, 4.054], [-7.596, -5.802, 4.054], [-3.038, -2.982, 4.864], [-6.076, -2.982, 4.864], [-7.596, -4.192, 4.931], [-4.557, -4.192, 4.931], [-1.518, -1.588, 5.038], [-4.555, -1.584, 5.029], [-6.042, -2.748, 6.863], [-3.027, -0.13, 6.856], [-3.032, -2.771, 6.892], [-6.073, -0.109, 6.937], [-1.518, -1.338, 7.012], [-4.56, -1.325, 7.014], [-5.952, -4.368, 7.791], [-2.992, -4.356, 7.918], [-1.619, -1.318, 8.909], [-4.525, -4.334, 8.989], [-4.656, -1.368, 8.954], [-7.461, -4.375, 8.836], [-3.13, -1.541, 9.916], [-6.184, -1.649, 9.999], [-7.092, -3.871, 10.643], [-4.289, -4.391, 11.088], [-2.85, -3.162, 10.759], [-0.289, -0.24, 11.276], [-3.105, -0.74, 11.583], [-1.668, -2.046, 12.77], [-4.719, -0.02, 12.859], [-4.698, -3.887, 13.552], [-5.558, -2.077, 13.544], [-1.918, -1.806, 15.023], [-7.813, -5.644, 15.116], [-5.836, -1.755, 15.85], [-2.692, -3.778, 16.094], [-5.846, -5.815, 16.208], [-6.647, -3.712, 17.038], [-3.712, -5.728, 17.102], [-3.851, -1.942, 17.117], [-3.733, -1.882, 19.323], [-6.715, -3.729, 19.266], [-3.693, -5.685, 19.314], [-1.457, -1.882, 22.343], [-4.534, -3.808, 22.398], [-7.568, -5.716, 22.344], [-3.555, -1.866, 25.23], [-6.611, -3.828, 25.25], [-3.6, -5.752, 25.353], [-5.995, -5.742, 28.395], [-5.842, -2.025, 28.157], [-2.77, -3.676, 28.299]]}}], "notes_on_the_results": {"notes": ["in cell 1 one or more of the contact's atoms have at least four O neighbours, as in their oxide, which the mixed layer's thickness can miss; the barrier is that of this reacted interface", "in cell 1 the two interfaces together hold much more O than the semiconductor's formula gives, as the search could add and remove atoms; a real contact with less O to draw on could have another barrier", "the relaxation of cell 1 stopped before it had settled, so those values aren't a fully relaxed interface's", "at electron barriers under 0.31 eV the Fermi level is inside r²SCAN's own conduction band, whose electrons may hold the barrier up", "in its cell the two crystals have mixed, so the interface isn't abrupt: the barrier there is that of the mixed layer found, and not of the contact's own crystal and face, and the interface energy includes the heat of that reaction, as far as this thin cell and short search let it go", "the search could add or remove atoms at the chemical potentials given, as if from a reservoir, and the interface energy includes what that gained; had the two crystals been their only source, with pure elements left over, the same cells would give −6.50 J/m², or less if those elements reacted in turn", "the valence edge is the highest level on the k-mesh, without spin–orbit coupling, so the gap and the hole barrier may be a little over this method's converged values"]}, "run_times": ["structure search with the learned potential PET-MAD (110 atoms): 349 s on 16 vCPUs (Intel Xeon).", "r²SCAN relaxation in our DFT code (110 atoms): 843 s on 16 vCPUs (Intel Xeon).", "r²SCAN single point in our DFT code (110 atoms): 1,515 s on 16 vCPUs (AMD EPYC)."]}